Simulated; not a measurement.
{"formula": "Bi2Se3", "space_group": "C2/m", "property": "point defect", "of": {"defect": "Mg on Bi's site", "site": ["Bi", "4i", 0.2331, 0, 0.6989]}, "method": {"name": "HSE06 supercell at one k-point, with the atoms held where r²SCAN+rVV10 left them after a search in PBEsol, and corrected for its size", "program": "VASP 6.6.1, with our DFT code for the band gap and the permittivities, and pydefect 0.10.1 for the correction", "known_error": "Only two deep acceptors' levels were checked, which were 0.06 and 0.13 eV deeper than measured."}, "notes": ["The remaining notes are on the crystal's structure and ground state.", "The ground state's two gaps alone don't show whether spin–orbit coupling has inverted the bands.", "Without spin–orbit coupling, the gap in r²SCAN+rVV10 of a compound of Pb, Bi or Po can be far wider than the real one, as it is in PbTe and Bi₂Te₃.", "With spin–orbit coupling a gap in r²SCAN+rVV10 is usually too narrow, unless the bands are inverted, so it needn't be nearer the real one than the gap without."], "caution": "Some of these results are doubtful; see the notes after them.", "values": {"host_band_gap_eV": 0.84}, "structure": {"cell": {"a": 14.923, "b": 4.044, "c": 9.557, "beta": 93.8}, "sites": [["Bi", "4i", 0.0217, 0, 0.2916], ["Bi", "4i", 0.2331, 0, 0.6989], ["Se", "4i", 0.1705, 0, 0.1391], ["Se", "4i", 0.3597, 0, 0.5049], ["Se", "4i", 0.4323, 0, 0.1439]], "relaxed_in": "r²SCAN+rVV10", "starting_structure": "a calculated one from the Materials Cloud three-dimensional crystals database, as copied in the data set Massive Atomic Diversity"}, "ground_state": {"method": "r²SCAN+rVV10", "program": "our DFT code", "energy_above_hull_meV_per_atom": 62, "magnetic_order": "none"}, "notes_on_the_results": {"notes": ["Charges from +1 to −1 were calculated, in a supercell of 50 atoms whose images lie 9.6 Å apart. There, at one mean-value k-point, away from Γ, VASP relaxed eight defect structures with PBEsol, and then, with r²SCAN+rVV10, the best at each charge that the defect held. A relaxation stops, often at its first step in the second functional, once it is predicted to gain under 4 meV more in the first or 8 meV in the second, and that gain is counted. One that runs out of steps may have up to 50 meV left. The size correction (after Kumagai and Oba) uses a static permittivity of 14 to 81 by axis. Of two sites it is on the one that is lowest at a charge of −1, by 0.05 eV in PBEsol. Its other charges were started only there, and on another site its levels may differ.", "VASP then ran HSE06 on three of the defect's structures and on the perfect cell, with the atoms held. Those are the states that were stable in r²SCAN or might become so, and the hybrid hasn't tested any other charge. The valence-band top is the perfect cell's highest level, moved by r²SCAN's step from its k-point to the true top, and the gap of 0.8 eV is HSE06's by our DFT code. These values leave out spin–orbit coupling, which narrows the ground state's gap by 0.23 eV.", "As the Fermi level rises through the gap, the defect's charge goes from +1 to −1. (+1/−1) lies 0.68 eV above the valence-band top and 0.17 eV below the conduction-band bottom. It takes more than one electron at once (negative U), and there the charge 0 lies 0.16 eV higher by a hydrogen-like estimate.", "Counting from the valence-band top, the study from r²SCAN+rVV10's energies, in the same gap, has (+1/−1) at 0.56 eV.", "At a charge of −1, it has 5 Se at 2.58 to 2.80 Å, where Bi had 5 Se at 2.73 to 3.07 Å, and lies 0.5 Å off the site. At a charge of +1, it has 5 Se at 2.68 to 2.75 Å, where Bi had 5 Se at 2.73 to 3.07 Å, and lies 0.7 Å off the site.", "Places off the site weren't searched at a charge of −1, and so small an ion may lie lower at one. Only the nearest neighbours are listed, so longer bonds may be left out.", "The remaining notes are on the crystal's structure and ground state.", "The crystal lies 62 meV per atom above another structure of this formula, a measured one (COD 9011965) in space group R-3m."]}, "run_times": {"this_property": ["Our DFT code, r²SCAN single point, 2 runs (10 atoms): 9 s (40 k-points) and 14 s (144 k-points) on 4 vCPUs (AMD EPYC).", "Our DFT code, r²SCAN single point with band energies (10 atoms, 96 k-points, bands at 140 k-points): 14 s on 16 vCPUs (AMD EPYC).", "Our DFT code, r²SCAN single point with band energies, 5 runs (10 atoms): from 15 s (81 k-points, bands at 4 k-points) to 21 s (96 k-points, bands at 39 k-points) on 4 vCPUs (AMD EPYC), summing to 87 s.", "Our DFT code, HSE06 single point with band energies (10 atoms, 60 k-points, bands at 6 k-points): 3.0 min on 16 vCPUs (AMD EPYC).", "Our DFT code, r²SCAN DFPT Γ-point phonons, permittivity and Born charges with their ground state (10 atoms, 144 k-points, further k-points of its own for the field's response): 2.1 min on 16 vCPUs (AMD EPYC).", "pydefect, finite-size charge corrections, 9 runs: 2 to 3 s each on 4 vCPUs, summing to 21 s.", "Its runs, timed or not, include those on the perfect crystal, and the semilocal search for the defect's structures."]}}